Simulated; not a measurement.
{"formula": "RuSbS", "space_group": "P2_1/c", "property": "point defect", "of": {"defect": "F on S's site"}, "method": {"name": "r²SCAN supercell at one k-point, searched from several starting structures in PBEsol, corrected for its size, and set against HSE06's band edges", "program": "VASP 6.6.1, with our DFT code for the band edges and the permittivity, and pydefect 0.10.1 for the correction"}, "notes": ["Charges from +1 to −1 were calculated, in a supercell of 72 atoms whose images lie 11.7 Å apart. There, at one mean-value k-point, away from Γ, VASP relaxed eleven defect structures with PBEsol, and then, with r²SCAN, the best at each charge that the defect held. A relaxation stops, often at its first step in the second functional, once it is predicted to gain under 4 meV more in the first or 8 meV in the second, and that gain is counted. One that runs out of steps may have up to 50 meV left. The size correction (after Kumagai and Oba) uses a static permittivity of 26 to 28 by axis.", "F₂ is taken as no richer than at 1000 K and 1 bar, and all else is at 0 K.", "Only the nearest neighbours are listed, so longer bonds may be left out."], "caution": "The crystal's structure or ground state is in some doubt; see the notes after the results.", "values": {"host_band_gap_eV": 1.54, "stable_charges": [1, 0, -1], "transition_levels": [{"charges": "+1/0", "above_valence_band_eV": 0.61, "below_conduction_band_eV": 0.93}, {"charges": "0/-1", "above_valence_band_eV": 0.89, "below_conduction_band_eV": 0.65}], "formation_energy_with_fermi_level_at_valence_band_top_eV": {"+1": 1.46, "0": 2.08, "-1": 2.96}, "formation_energy_with_fermi_level_in_mid_gap_eV": 2.08, "growth_for_these_energies": {"favours_the_defect": "most", "chemical_potentials_from_elements_at_0_K_eV": {"F": -3.17, "S": -1.18}, "in_equilibrium_with": ["elemental Ru", "solid RuSb₂ from the Materials Project", "solid SbF₃ from the Materials Project"]}, "unpaired_electrons": {"+1": 0, "0": 1, "-1": 0}, "capture_of_a_carrier": {"charge_before": -1, "captures": "hole", "zero_phonon_line_eV": 0.89, "relaxation_energy_eV": 0.22, "mean_phonon_energy_meV": 26, "huang_rhys_factor": 8.5, "classical_barrier_to_nonradiative_capture_eV": 0.49, "emission_peak_if_radiative_eV": 0.66, "emission_width_at_300_K_eV": 0.26}}, "structure": {"cell": {"a": 6.221, "b": 6.158, "c": 6.232, "beta": 111.59}, "sites": [["Ru", "4e", 0.204, 0.0124, 0.1974], ["Sb", "4e", 0.3506, 0.6287, 0.1291], ["S", "4e", 0.1471, 0.1321, 0.8204]], "relaxed_in": "r²SCAN", "starting_structure": "a calculated one from the Materials Project"}, "ground_state": {"method": "r²SCAN", "program": "our DFT code", "energy_above_hull_meV_per_atom": 0, "magnetic_order": "none"}, "repeats": [{"of": "the study of a defect", "report": ["With r²SCAN, our DFT code recomputed the charge states that are stable or nearly so, on VASP's structures, with its own PAW files and elemental energies. The conditions of growth, the permittivity and HSE06's shift of the band edges weren't recomputed. Our DFT code's orbitals weren't examined, so VASP's runs decide which states count, and which of them move with a band edge. VASP's values are in brackets. Counting from the valence-band top, it has (+1/0) at 0.64 eV (0.61 eV); (0/−1) at 0.90 eV (0.89 eV). The defect's formation energy in mid-gap is 2.14 eV (2.08 eV), and its emission peaks at 0.66 eV (0.66 eV). The band is 0.27 eV wide (0.26 eV) at 300 K, but that keeps the phonons' energy from VASP's forces. The light is that of the transition that was picked from VASP's levels, and its relaxation is 0.23 eV (0.22 eV)."], "run_times": {"this_calculation": ["Our DFT code, r²SCAN single point, 5 runs (72 atoms, 1 k-point): from 48 s (charged cell) to 2.3 min (spin-polarised) on 4 vCPUs (Intel Xeon), summing to 7.5 min.", "pydefect, finite-size charge corrections, 3 runs: 2 s each on 4 vCPUs (AMD EPYC), summing to 6 s.", "Our DFT code, r²SCAN single point with band energies (12 atoms, 96 k-points, bands at 26 k-points): 31 s on 4 vCPUs (Intel Xeon).", "Together these used 32 vCPU-minutes."]}}], "notes_on_the_results": {"notes": ["Aligned by the mean electrostatic potential, HSE06's valence-band top lies 0.35 eV below r²SCAN's, and its conduction-band bottom 0.14 eV above r²SCAN's, whose gap is 1.05 eV with the supercell's settings. These values leave out spin–orbit coupling, which hardly changes the ground state's gap. Unless it is said below, a deep level stays put while those edges move, so its depth changes by that edge's shift.", "At a charge of +1, it has 3 Ru at 2.20 to 2.65 Å and 1 Sb at 2.61 Å, where S had 3 Ru at 2.32 to 2.39 Å and 1 Sb at 2.59 Å. At a charge of 0, with one unpaired electron and 70% of the atoms' spin on two Ru, it has 1 Sb at 2.26 Å and 3 Ru at 2.43 to 2.65 Å, where S had 3 Ru at 2.32 to 2.39 Å and 1 Sb at 2.59 Å, and lies 0.3 Å off the site. At a charge of −1, it has 1 Sb at 2.13 Å and 1 Ru at 2.49 Å, where S had 3 Ru at 2.32 to 2.39 Å and 1 Sb at 2.59 Å (of which 2 Ru are now 2.72 to 2.86 Å away), and lies 0.4 Å off the site.", "At a charge of −1 the defect can capture a hole from the valence-band top, which frees 0.89 eV. The atoms then move, by 2.1 amu^½ Å in mass-weighted distance, and give 0.22 eV to phonons, so the emission peaks at 0.66 eV. Of that relaxation, 0.03 eV is the correction for the cell's size, mostly for the ions' polarisation beyond it. The motion and its forces are only those within the cell. By the forces that set off that motion, the phonons' mean energy is 26 meV, and so the Huang–Rhys factor is 8.5. That makes the band 0.18 eV wide at half its height in the cold, and 0.26 eV at 300 K. The two states' parabolas cross 0.49 eV up, which is the classical barrier to capture without light. Any error in HSE06's gap passes into these energies. Stiff modes rule the phonons' mean energy, so the Huang–Rhys factor is a lower bound. In our tests in GaN, this method's emission peaks were 0.15 to 0.9 eV too low.", "The remaining notes are on the crystal's structure and ground state.", "Without spin–orbit coupling, a narrow gap in r²SCAN of a compound of Sb, Te, Hg or Tl can be too wide as well as too narrow."], "on_the_method": {"known_error": "Twenty donors' levels were 0.15 eV from measured ones on average, but the seven deeper than 0.1 eV were 0.4 off and the worst 1.4; formation energies were 0.5 eV off for Schottky and Frenkel pairs, nearly all in halides, and a like calculation of neutral oxygen vacancies was 0.8 eV off."}}, "run_times": {"this_property": ["Our DFT code, r²SCAN single point (12 atoms, 40 k-points): 8 s on 4 vCPUs (Intel Xeon).", "Our DFT code, HSE06 single point with band energies (12 atoms, 72 k-points, bands at 6 k-points): 2.6 min on 16 vCPUs (Intel Xeon).", "Our DFT code, r²SCAN single point with band energies (12 atoms, 96 k-points, bands at 4 k-points): 9 s on 4 vCPUs (Intel Xeon).", "Our DFT code, r²SCAN DFPT Γ-point phonons, permittivity and Born charges with their ground state (12 atoms, 5×5×5 k-mesh, further k-points of its own for the field's response): 84 s on 16 vCPUs (AMD EPYC).", "pydefect, finite-size charge corrections, 11 runs: 2 to 3 s each on 4 vCPUs, summing to 25 s.", "Its runs, timed or not, include those on the perfect crystal, and any on an element, but not those behind its hull of competing phases."]}}